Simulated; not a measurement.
{"series": "The Li–Tl system: Hall coefficients", "what_changes": "the structure, and the share of Tl where the formulas differ", "about": "These values are gathered from the members' own records, and the series may have further members that aren't given here. A pair of members is compared in the methods that have both. The methods disagree on it if two put it in opposite orders, each by more than any stated margin, and it's otherwise too close to tell if one is within that margin. Signs are counted likewise. A percentage is null where the mean size is within the margin. Agreement between methods doesn't show that they're right.", "quantities": [{"quantity": "the mean weak-field Hall coefficient at 295 K, for equal mean free paths, in 1e-10 m³/C", "methods_and_checks": ["Plane-wave PAW DFT, on perfect crystals at zero pressure, some of which may really be disordered, or stable only at another pressure or temperature. The main method is r²SCAN. Every method takes the main one's 0 K lattice. The transport is semiclassical, and the scattering isn't calculated: all states are assumed to have equal paths. The mean is a third of the Hall tensor's trace, and is negative for electrons. Our Hall coefficients missed their lab check, which was fixed beforehand for equal paths. In 15 nonmagnetic compounds at room temperature, two of them silicides and none an aluminide, the main method's differed from the measured ones by a median 59%, with one sign wrong, and 5 of 14 elements' signs were wrong too. For equal times the compounds' differed by 57%, with no sign wrong. With the phonons' own scattering they differed by 39%, with no sign wrong, in the 14 that gave a value. Most of the measurements are of films or were read off figures, and three doubtful ones were left out. Other studies of three of our worst misses, which we looked for only afterwards, differ from those used by up to tenfold and lie nearer to ours, so these figures may overstate our errors up to twofold."], "members": [{"member": "Li3Tl (Fm-3m)", "note": "In HSE06 the program warned of a possible lower state, with a gap or unpaired spins, though true metals can get that warning too. None was searched for.", "r²SCAN": 0.621, "PBEsol": 0.623, "LAK": 0.623, "HSE06": 0.623, "r²SCAN with spin–orbit coupling": 0.626}, {"member": "Li5Tl2 (R-3m)", "note": "For a field along at least one axis, the Hall coefficient's sign depends on the scattering.", "r²SCAN": 1.06, "PBEsol": 1.07, "LAK": 1.08, "HSE06": 1.02, "r²SCAN with spin–orbit coupling": 0.57}, {"member": "Li2Tl (Cmcm)", "r²SCAN": 1.8, "PBEsol": 1.78, "LAK": 1.84, "HSE06": 1.82, "r²SCAN with spin–orbit coupling": 0.97}, {"member": "LiTl (Pm-3m)", "note": "In r²SCAN its bands' parts of the mean Hall coefficient for equal paths nearly cancel, so unequal scattering could change even its sign.", "r²SCAN": -0.111, "PBEsol": -0.139, "LAK": -0.132, "HSE06": -0.106, "r²SCAN with spin–orbit coupling": -0.323}], "agreement": {"margin": 0.05, "all methods": {"on_each_member's_sign": {"agree": 4, "disagree": 0}, "on_each_pair's_order": {"agree": 5, "disagree": 1}}, "PBEsol against r²SCAN": {"on_each_member's_sign": {"agree": 4, "disagree": 0}, "on_each_pair's_order": {"agree": 6, "disagree": 0}, "mean_difference": -0.009, "mean_absolute_difference_as_percent_of_the_mean_size": 1.7, "mean_absolute_difference_in_changes_between_members_as_percent_of_their_mean_size": 2.2}, "LAK against r²SCAN": {"on_each_member's_sign": {"agree": 4, "disagree": 0}, "on_each_pair's_order": {"agree": 6, "disagree": 0}, "mean_difference": 0.0103, "mean_absolute_difference_as_percent_of_the_mean_size": 2.3, "mean_absolute_difference_in_changes_between_members_as_percent_of_their_mean_size": 3.3}, "HSE06 against r²SCAN": {"on_each_member's_sign": {"agree": 4, "disagree": 0}, "on_each_pair's_order": {"agree": 6, "disagree": 0}, "mean_difference": -0.00325, "mean_absolute_difference_as_percent_of_the_mean_size": 1.9, "mean_absolute_difference_in_changes_between_members_as_percent_of_their_mean_size": 3.0}, "r²SCAN with spin–orbit coupling against r²SCAN": {"on_each_member's_sign": {"agree": 4, "disagree": 0}, "on_each_pair's_order": {"agree": 5, "disagree": 1}, "mean_difference": -0.382, "mean_absolute_difference_as_percent_of_the_mean_size": 42.8, "mean_absolute_difference_in_changes_between_members_as_percent_of_their_mean_size": 45.1}}}, {"quantity": "the mean weak-field Hall coefficient at 295 K, for equal relaxation times, in 1e-10 m³/C", "methods_and_checks": ["Plane-wave PAW DFT, on perfect crystals at zero pressure, some of which may really be disordered, or stable only at another pressure or temperature. The main method is r²SCAN. Every method takes the main one's 0 K lattice. The transport is semiclassical, and the scattering isn't calculated: all states are assumed to have equal times. The mean is a third of the Hall tensor's trace, and is negative for electrons. Our Hall coefficients missed their lab check, which was fixed beforehand for equal paths. In 15 nonmagnetic compounds at room temperature, two of them silicides and none an aluminide, the main method's differed from the measured ones by a median 59%, with one sign wrong, and 5 of 14 elements' signs were wrong too. For equal times the compounds' differed by 57%, with no sign wrong. With the phonons' own scattering they differed by 39%, with no sign wrong, in the 14 that gave a value. Most of the measurements are of films or were read off figures, and three doubtful ones were left out. Other studies of three of our worst misses, which we looked for only afterwards, differ from those used by up to tenfold and lie nearer to ours, so these figures may overstate our errors up to twofold."], "members": [{"member": "Li3Tl (Fm-3m)", "note": "In HSE06 the program warned of a possible lower state, with a gap or unpaired spins, though true metals can get that warning too. None was searched for.", "r²SCAN": 1.15, "PBEsol": 1.15, "LAK": 1.14, "HSE06": 1.13, "r²SCAN with spin–orbit coupling": 0.87}, {"member": "Li5Tl2 (R-3m)", "note": "For a field along at least one axis, the Hall coefficient's sign depends on the scattering.", "r²SCAN": 0.207, "PBEsol": 0.371, "LAK": 0.339, "HSE06": 0.131, "r²SCAN with spin–orbit coupling": -0.236}, {"member": "Li2Tl (Cmcm)", "r²SCAN": 1.15, "PBEsol": 1.21, "LAK": 1.17, "HSE06": 1.21, "r²SCAN with spin–orbit coupling": 0.113}, {"member": "LiTl (Pm-3m)", "note": "In r²SCAN its bands' parts of the mean Hall coefficient for equal paths nearly cancel, so unequal scattering could change even its sign.", "r²SCAN": -0.018, "PBEsol": -0.017, "LAK": -0.027, "HSE06": 0.005, "r²SCAN with spin–orbit coupling": -0.377}], "agreement": {"margin": 0.05, "all methods": {"on_each_member's_sign": {"agree": 2, "disagree": 1, "too_close_to_tell": 1}, "on_each_pair's_order": {"agree": 5, "disagree": 1}}, "PBEsol against r²SCAN": {"on_each_member's_sign": {"agree": 3, "disagree": 0, "too_close_to_tell": 1}, "on_each_pair's_order": {"agree": 5, "disagree": 0, "too_close_to_tell": 1}, "mean_difference": 0.0563, "mean_absolute_difference_as_percent_of_the_mean_size": 8.9, "mean_absolute_difference_in_changes_between_members_as_percent_of_their_mean_size": 12.4}, "LAK against r²SCAN": {"on_each_member's_sign": {"agree": 3, "disagree": 0, "too_close_to_tell": 1}, "on_each_pair's_order": {"agree": 5, "disagree": 0, "too_close_to_tell": 1}, "mean_difference": 0.0333, "mean_absolute_difference_as_percent_of_the_mean_size": 6.8, "mean_absolute_difference_in_changes_between_members_as_percent_of_their_mean_size": 10.2}, "HSE06 against r²SCAN": {"on_each_member's_sign": {"agree": 3, "disagree": 0, "too_close_to_tell": 1}, "on_each_pair's_order": {"agree": 5, "disagree": 0, "too_close_to_tell": 1}, "mean_difference": -0.00325, "mean_absolute_difference_as_percent_of_the_mean_size": 7.1, "mean_absolute_difference_in_changes_between_members_as_percent_of_their_mean_size": 10.1}, "r²SCAN with spin–orbit coupling against r²SCAN": {"on_each_member's_sign": {"agree": 2, "disagree": 1, "too_close_to_tell": 1}, "on_each_pair's_order": {"agree": 5, "disagree": 0, "too_close_to_tell": 1}, "mean_difference": -0.53, "mean_absolute_difference_as_percent_of_the_mean_size": 83.9, "mean_absolute_difference_in_changes_between_members_as_percent_of_their_mean_size": 53.0}}}, {"quantity": "the mean weak-field Hall coefficient at 295 K, for the phonons' own scattering, in 1e-10 m³/C", "methods_and_checks": ["Plane-wave PAW DFT, on perfect crystals at zero pressure, some of which may really be disordered, or stable only at another pressure or temperature. The main method is r²SCAN. The linearised Boltzmann equation was solved at 295 K, at each functional's own 0 K lattice and without spin–orbit coupling, with harmonic phonons and their couplings from density-functional perturbation theory. It leaves out thermal expansion, anharmonicity, defects and all other scattering. The mean is a third of the Hall tensor's trace, and is negative for electrons. Our Hall coefficients missed their lab check, which was fixed beforehand for equal paths. In 15 nonmagnetic compounds at room temperature, two of them silicides and none an aluminide, the main method's differed from the measured ones by a median 59%, with one sign wrong, and 5 of 14 elements' signs were wrong too. For equal times the compounds' differed by 57%, with no sign wrong. With the phonons' own scattering they differed by 39%, with no sign wrong, in the 14 that gave a value. Most of the measurements are of films or were read off figures, and three doubtful ones were left out. Other studies of three of our worst misses, which we looked for only afterwards, differ from those used by up to tenfold and lie nearer to ours, so these figures may overstate our errors up to twofold."], "members": [{"member": "Li3Tl (Fm-3m)", "note": "In HSE06 the program warned of a possible lower state, with a gap or unpaired spins, though true metals can get that warning too. None was searched for.", "r²SCAN": 1.89, "PBEsol": 1.8, "RPBE": 1.86}, {"member": "LiTl (Pm-3m)", "note": "In r²SCAN, PBEsol and RPBE the program puts the Hall tensor's numerical error at over 5%. In r²SCAN, PBEsol and RPBE the program warned that its phonons hadn't converged with their meshes.", "r²SCAN": -0.101, "PBEsol": -0.061, "RPBE": -0.06}], "agreement": {"margin": 0.05, "all methods": {"on_each_member's_sign": {"agree": 2, "disagree": 0}, "on_each_pair's_order": {"agree": 1, "disagree": 0}}, "PBEsol against r²SCAN": {"on_each_member's_sign": {"agree": 2, "disagree": 0}, "on_each_pair's_order": {"agree": 1, "disagree": 0}, "mean_difference": -0.025, "mean_absolute_difference_as_percent_of_the_mean_size": 6.5, "mean_absolute_difference_in_changes_between_members_as_percent_of_their_mean_size": 6.5}, "RPBE against r²SCAN": {"on_each_member's_sign": {"agree": 2, "disagree": 0}, "on_each_pair's_order": {"agree": 1, "disagree": 0}, "mean_difference": 0.0055, "mean_absolute_difference_as_percent_of_the_mean_size": 3.6, "mean_absolute_difference_in_changes_between_members_as_percent_of_their_mean_size": 3.6}}}, {"quantity": "the transverse magnetoresistance at 295 K, in 10 T and for a path of 10 nm, in %", "methods_and_checks": ["Plane-wave PAW DFT, on perfect crystals at zero pressure, some of which may really be disordered, or stable only at another pressure or temperature. The main method is r²SCAN. Every method takes the main one's 0 K lattice. The transport is semiclassical, and the scattering isn't calculated: all states are assumed to have equal paths. It's a mean over three axes at right angles, and has no lab check."], "members": [{"member": "Li3Tl (Fm-3m)", "note": "In HSE06 the program warned of a possible lower state, with a gap or unpaired spins, though true metals can get that warning too. None was searched for.", "r²SCAN": 0.46, "PBEsol": 0.45, "LAK": 0.46, "HSE06": 0.46, "r²SCAN with spin–orbit coupling": 0.27}, {"member": "Li5Tl2 (R-3m)", "r²SCAN": 1.3, "PBEsol": 1.4, "LAK": 1.3, "HSE06": 1.3, "r²SCAN with spin–orbit coupling": 0.78}, {"member": "Li2Tl (Cmcm)", "r²SCAN": 1.6, "PBEsol": 1.6, "LAK": 1.6, "HSE06": 1.6, "r²SCAN with spin–orbit coupling": 1.2}, {"member": "LiTl (Pm-3m)", "r²SCAN": 0.96, "PBEsol": 0.99, "LAK": 0.98, "HSE06": 0.95, "r²SCAN with spin–orbit coupling": 0.72}], "agreement": {"margin": 0.01, "all methods": {"on_each_member's_sign": {"agree": 4, "disagree": 0}, "on_each_pair's_order": {"agree": 6, "disagree": 0}}, "PBEsol against r²SCAN": {"on_each_member's_sign": {"agree": 4, "disagree": 0}, "on_each_pair's_order": {"agree": 6, "disagree": 0}, "mean_difference": 0.03, "mean_absolute_difference_as_percent_of_the_mean_size": 3.2, "mean_absolute_difference_in_changes_between_members_as_percent_of_their_mean_size": 9.6}, "LAK against r²SCAN": {"on_each_member's_sign": {"agree": 4, "disagree": 0}, "on_each_pair's_order": {"agree": 6, "disagree": 0}, "mean_difference": 0.005, "mean_absolute_difference_as_percent_of_the_mean_size": 0.5, "mean_absolute_difference_in_changes_between_members_as_percent_of_their_mean_size": 1.6}, "HSE06 against r²SCAN": {"on_each_member's_sign": {"agree": 4, "disagree": 0}, "on_each_pair's_order": {"agree": 6, "disagree": 0}, "mean_difference": -0.0025, "mean_absolute_difference_as_percent_of_the_mean_size": 0.2, "mean_absolute_difference_in_changes_between_members_as_percent_of_their_mean_size": 0.8}, "r²SCAN with spin–orbit coupling against r²SCAN": {"on_each_member's_sign": {"agree": 4, "disagree": 0}, "on_each_pair's_order": {"agree": 6, "disagree": 0}, "mean_difference": -0.338, "mean_absolute_difference_as_percent_of_the_mean_size": 31.2, "mean_absolute_difference_in_changes_between_members_as_percent_of_their_mean_size": 30.6}}}]}